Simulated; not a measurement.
{"formula": "Ir2ZnAl8", "space_group": "C2/m", "property": "relaxed structure and formation energy", "method": {"name": "r²SCAN", "program": "dft", "known_error": "On alloys and other crystals with few anions or none in our tests, it missed measured formation enthalpies by 0.05 eV per atom and volumes by 1.5% on average. Its competing phases and elements may have used any of our builds. Put on one zero, their energies agreed within 0.13 meV per atom in nine of ten, but about one magnetic run in fifty ended in another state."}, "notes": ["A learned potential took the relaxation's first steps, and DFT finished it. No distortion of lower symmetry was looked for, except any that an order of spins or orbitals brings, so the crystal may be unstable against one.", "The values with spin–orbit coupling rest on a further run, with no atom moved. All the others leave it out.", "The hull is built from a list of measured and predicted phases of these elements, in the same method. Most of those were relaxed by a learned potential and then loosely by DFT, which in a few left the potential's cell as it was.", "In our tests the cohesive energies of 22 transition metals missed by 0.4 eV per atom on average, and a compound carries its elements' errors in proportion.", "The states at the Fermi level are averaged over about 0.1 eV.", "A label such as Al1 counts that element's sites, in the structure's order.", "The formation energy is relative to fcc Ir, hcp Zn and fcc Al.", "Our list of phases has no other structure of this formula, so none was compared."], "structure": {"cell": {"a": 6.91, "b": 13.967, "c": 4.716, "beta": 132.16}, "sites": [["Ir", "4g", 0, 0.3408, 0], ["Zn", "2a", 0, 0, 0], ["Al", "4h", 0, 0.1021, 0.5], ["Al", "4i", 0.438, 0, 0.6899], ["Al", "8j", 0.2463, 0.3175, 0.7513]], "relaxed_in": "r²SCAN", "before_relaxation": {"source": "a calculated one from the Alexandria database", "space_group": "C2/m", "cell": {"a": 6.967, "b": 14.109, "c": 4.76, "beta": 132.4}, "sites": [["Ir", "4g", 0, 0.3412, 0], ["Zn", "2a", 0, 0, 0], ["Al", "4h", 0, 0.102, 0.5], ["Al", "4i", 0.4464, 0, 0.6972], ["Al", "8j", 0.2462, 0.3166, 0.7513]]}}, "values": {"formation_energy_eV_per_atom": -0.505, "energy_above_hull_meV_per_atom": 41, "cohesive_energy_eV_per_atom": 4.55, "band_gap_eV": 0.0, "states_at_fermi_level_per_eV_per_atom": 0.22, "unenhanced_sommerfeld_coefficient_mJ_per_K2_per_mol_of_atoms": 0.52, "density_g_per_cm3": 6.55, "volume_Å3_per_atom": 15.33, "magnetic_order": "none", "formation_energy_with_spin_orbit_eV_per_atom": -0.499, "band_gap_with_spin_orbit_eV": 0.0, "states_at_fermi_level_with_spin_orbit_per_eV_per_atom": 0.22, "dimensions_of_bonding": 3, "is_polar": false, "nearest_neighbours_Å": {"Al–Al": 2.43, "Ir–Al": 2.53, "Zn–Al": 2.55}, "neighbours": {"Ir": "10 Al at 2.53 to 2.73 Å", "Zn": "12 Al at 2.55 to 3.10 Å [distorted icosahedron]", "Al1": "2 Ir at 2.68 Å, 2 Zn at 2.76 Å and 9 Al at 2.85 to 3.26 Å", "Al2": "6 Al (2 at 2.43 to 2.45 and 4 at 2.89 to 2.98 Å), 2 Ir at 2.53 Å and 2 Zn at 2.55 and 3.10 Å", "Al3": "9 Al (2 at 2.52 to 2.60 and 7 at 2.91 to 3.26 Å), 3 Ir (1 at 2.56, 1 at 2.66 and 1 at 2.73 Å) and 1 Zn at 2.86 Å"}, "lowest_mixture_of_other_formulas": [{"formula": "Ir2Al9", "space_group": "P2_1/c", "share_of_atoms": 0.667, "formation_energy_eV_per_atom": -0.549, "structure_is_from": "the Materials Project"}, {"formula": "IrAl3", "space_group": "P6_3/mmc", "share_of_atoms": 0.242, "formation_energy_eV_per_atom": -0.742, "structure_is_from": "the Materials Project"}, {"formula": "Zn", "share_of_atoms": 0.091}], "energy_above_that_mixture_meV_per_atom": 41}, "notes_on_the_results": {"notes": ["No moments survive from a start with parallel spins."]}, "run_times": {"relaxation_and_ground_state": ["The learned potential PET-MAD, first guess at the structure, which DFT may not use (11 atoms): 12 s on 4 vCPUs (Intel Xeon).", "r²SCAN single point, 2 runs (11 atoms): 10 s (192 k-points, light settings) and 12 s (60 k-points, spin-polarised) on 4 vCPUs (AMD EPYC).", "r²SCAN single point, 2 runs (11 atoms): 7 s (192 k-points, spin-polarised, light settings) and 10 s (540 k-points) on 16 vCPUs (AMD EPYC).", "r²SCAN relaxation, 2 runs (11 atoms): 11 s (240 k-points, 6 steps) and 13 s (540 k-points, 4 steps) on 16 vCPUs (AMD EPYC).", "r²SCAN single point with band energies (11 atoms, 288 k-points, bands at 409 k-points): 10 s on 16 vCPUs (AMD EPYC).", "r²SCAN single point with density of states (11 atoms, 144 k-points, 1,152-point k-mesh for the density of states): 9 s on 16 vCPUs (AMD EPYC).", "r²SCAN+SOC single point with density of states (11 atoms, 144 k-points, 1,152-point k-mesh for the density of states): 24 s on 16 vCPUs (AMD EPYC).", "Together these used 25 vCPU-minutes."]}}